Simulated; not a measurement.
{"formula": "Cs2Te2", "space_group": "Pbam", "property": "point defect", "of": {"defect": "F on Te's site"}, "method": {"name": "HSE06 supercell at one k-point, with the atoms held where r²SCAN+rVV10 left them after a search in PBEsol, and corrected for its size", "program": "VASP 6.6.1, with our DFT code for the band gap and the permittivities, and pydefect 0.10.1 for the correction", "known_error": "Twenty donors' levels were 0.13 eV from measured ones on average, but the eight deeper than 0.1 eV were 0.3 off and the worst 1.2; it binds localised holes less deeply than our study in r²SCAN, by up to 2 eV in the widest gaps."}, "notes": ["Charges from +1 to −1 were calculated, in a supercell of 48 atoms whose images lie 12.1 Å apart. There, at one mean-value k-point, away from Γ, VASP relaxed eleven defect structures with PBEsol, and then, with r²SCAN+rVV10, the best at each charge that the defect held. A relaxation stops, often at its first step in the second functional, once it is predicted to gain under 4 meV more in the first or 8 meV in the second, and that gain is counted. One that runs out of steps may have up to 50 meV left. The size correction (after Kumagai and Oba) uses a static permittivity of 6.8 to 9.4 by axis.", "Only the nearest neighbours are listed, so longer bonds may be left out.", "The remaining notes are on the crystal's structure and ground state.", "The gap in r²SCAN+rVV10 is typically 20 to 30% too narrow, by our tests."], "caution": "Some of these results are doubtful; see the notes after them.", "structure": {"cell": {"a": 6.075, "b": 11.538, "c": 4.993}, "sites": [["Cs", "4g", 0.1645, 0.1379, 0], ["Te", "4h", 0.1374, 0.4024, 0.5]], "relaxed_in": "r²SCAN+rVV10", "starting_structure": "a calculated one from the Materials Project"}, "values": {"host_band_gap_eV": 1.83, "stable_charges": [1, 0, -1], "transition_levels": [{"charges": "+1/0", "above_valence_band_eV": 0.5, "below_conduction_band_eV": 1.33}, {"charges": "0/-1", "above_valence_band_eV": 0.55, "below_conduction_band_eV": 1.28}]}, "ground_state": {"method": "r²SCAN+rVV10", "program": "our DFT code", "energy_above_hull_meV_per_atom": 0, "magnetic_order": "none"}, "notes_on_the_results": {"notes": ["VASP then ran HSE06 on four of the defect's structures and on the perfect cell, with the atoms held. Those are the states that were stable in r²SCAN or might become so, and the hybrid hasn't tested any other charge. The valence-band top is the perfect cell's highest level, moved by r²SCAN's step from its k-point to the true top, and the gap of 1.8 eV is HSE06's by our DFT code. These values leave out spin–orbit coupling, which narrows the ground state's gap by 0.06 eV.", "As the Fermi level rises through the gap, the defect's charge goes from +1 to 0, then −1. (+1/0) lies 0.50 eV above the valence-band top and 1.33 eV below the conduction-band bottom. (0/−1) lies 0.55 eV above the valence-band top and 1.28 eV below the conduction-band bottom.", "Counting from the valence-band top, the study from r²SCAN+rVV10's energies, in the same gap, has (+1/0) unsettled at 0.04 eV; (0/−1) at 0.79 eV. That study's energy at a charge of 0 isn't plain r²SCAN's, whose self-interaction tends to spread a carrier. The trapped hole's energy is taken from its orbital, as calculated in the same structure without that carrier.", "At a charge of +1, it has 4 Cs at 2.86 to 3.07 Å and 1 Te at 3.06 Å, where Te had 1 Te at 2.80 Å (of which 1 Te is now 4.79 Å away), and lies 1.7 Å off the site, and one Te atom has moved 1.1 Å away from the defect's site. At a charge of 0, with one unpaired electron and 89% of the atoms' spin on two Te, it has 4 Cs at 2.88 to 2.94 Å and 1 Te at 2.95 Å, where Te had 1 Te at 2.80 Å (of which 1 Te is now 4.54 Å away), and lies 1.8 Å off the site. At a charge of −1, it has 1 Te at 2.84 Å and 4 Cs at 2.87 to 2.90 Å, where Te had 1 Te at 2.80 Å (of which 1 Te is now 4.16 Å away), and lies 1.9 Å off the site.", "With self-interaction taken out, the study in r²SCAN traps a hole 0.79 eV from the valence-band top, at a charge of 0. Methods can differ by half an eV or more on such a carrier, even on one structure.", "The charge 0 is stable by only 0.03 eV, which is within this method's error, so it may not be stable at all.", "The remaining notes are on the crystal's structure and ground state.", "Only estimates put some other structures of this formula higher, so one may still be lower. They rest on stored DFT results in our DFT code's r²SCAN and VASP's r²SCAN, shifted by a fit to the scale of our DFT code's r²SCAN+rVV10. Only the shift depends on structures that a learned potential relaxed."]}, "run_times": {"this_property": ["Our DFT code, r²SCAN single point, 2 runs (8 atoms): 5 s (24 k-points) and 7 s (120 k-points) on 4 vCPUs (AMD EPYC 9R45).", "Our DFT code, r²SCAN single point with band energies, 4 runs (8 atoms): from 5 s (24 k-points, bands at 17 k-points) to 22 s (24 k-points, bands at 71 k-points) on 4 vCPUs, summing to 65 s.", "Our DFT code, HSE06 single point with band energies (8 atoms, 64 k-points, bands at 3 k-points): 1.8 min on 32 vCPUs (AMD EPYC).", "Our DFT code, r²SCAN DFPT Γ-point phonons, permittivity and Born charges with their ground state (8 atoms, 64 k-points, further k-points of its own for the field's response): 3.8 min on 4 vCPUs (Intel Xeon 6975P-C).", "pydefect, finite-size charge corrections, 22 runs: 2 to 4 s each on 4 vCPUs, summing to 54 s.", "Its runs, timed or not, include those on the perfect crystal, and the semilocal search for the defect's structures."]}}